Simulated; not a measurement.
{"formula": "SrCa2AsN", "space_group": "P4/mmm", "property": "orbital make-up of the electronic states", "method": {"name": "r²SCAN, with Löwdin's projections of the states", "program": "our DFT code", "known_error": "In our tests on 61 crystals, our DFT code and VASP agreed within 0.05 eV on a centre and 1 point on a share nine times in ten, but another choice of orbitals often changes a share by 10 to 60% of itself, and typically moves a centre by 0.1 eV, or by 0.3 for an early metal's d and 0.7 for a metal's p."}, "notes": ["Our DFT code projects the states on free atoms' orbitals, made orthogonal by Löwdin's method, and our own script averages over energy, so counts and shares are approximate.", "A shell's centre is the mean energy of the middle 80% of its filled states, over all its element's atoms, and its marks are the means around their 10% and 90% points. Its count includes its share of the bonds, so a formally empty shell has one too.", "What a shell has below the lowest energy that is counted, as in the 2s bands of N, O and F, is left out, so its count can be short.", "Energies are from the valence-band top, and states are counted down to −12 eV, or −17 for As 4s. A shell may have gaps between its marks, so its centre is a mean and needn't be a level. Weight in a distant band can pull a mark far out, and the centre too.", "The shares of the highest filled and the lowest empty state are means over any states that are degenerate with them. Those within 0.3 eV can differ, since a flatter band nearby can outweigh that state.", "The rest of the states lies in shells that aren't named, such as most elements' outer s, or in no orbital, as between the atoms. Most metals' empty p shells aren't projected on, so their neighbours' counts and shares take in part of that weight.", "The empty d shells of Sr and Ca are projected on for the shares, and not for the counts.", "The d shells of Sr and Ca are wide enough to take in part of the neighbours' states, so their weight in the filled states can be too high."], "structure": {"cell": {"a": 4.767, "c": 5.061}, "sites": [["Sr", "1a", 0, 0, 0], ["Ca", "2e", 0, 0.5, 0.5], ["As", "1c", 0.5, 0.5, 0], ["N", "1b", 0, 0, 0.5]], "relaxed_in": "r²SCAN", "starting_structure": "a calculated one from the Alexandria database"}, "values": {"filled_shells": {"As 4s": {"electrons_per_atom": 1.8, "centre_eV": -9.83, "lower_mark_eV": -10.0, "upper_mark_eV": -9.8}, "As 4p": {"electrons_per_atom": 4.9, "centre_eV": -1.8, "lower_mark_eV": -2.8, "upper_mark_eV": -1.2}, "N 2p": {"electrons_per_atom": 4.9, "centre_eV": -1.6, "lower_mark_eV": -2.7, "upper_mark_eV": -0.8}}, "shares_within_0.3_eV_of_the_valence_band_top_percent": {"N 2p": 68, "As 4p": 20, "Ca 3d": 5, "Sr 4d": 2, "the rest": 4}, "shares_within_0.3_eV_of_the_conduction_band_bottom_percent": {"Ca 3d": 62, "Sr 4d": 8, "As 4s": 5, "As 4p": 2, "N 2p": 1, "the rest": 23}, "shares_of_the_highest_filled_state_percent": {"N 2p": 76, "As 4p": 19, "the rest": 4}, "shares_of_the_lowest_empty_state_percent": {"Ca 3d": 63, "As 4s": 7, "Sr 4d": 2, "the rest": 28}}, "ground_state": {"method": "r²SCAN", "program": "our DFT code", "energy_above_hull_meV_per_atom": 32, "magnetic_order": "none"}, "notes_on_the_results": {"notes": ["The remaining notes are on the crystal's structure and ground state.", "At its size, the gap in r²SCAN is typically 20 to 40% too narrow, by our tests, and can be under half the real one."]}, "run_times": {"this_property": ["Our DFT code, r²SCAN single point with density of states, 2 runs (5 atoms, 6×6×6 k-mesh, 1,584-point k-mesh for the density of states): 20 to 21 s each on 4 vCPUs (AMD EPYC).", "Of these, the runs added for the analysis of the shells (methods run: r²SCAN) used 80 vCPU-seconds.", "Of these, the runs added for the analysis of the band edges (methods run: r²SCAN) used 84 vCPU-seconds.", "A calculation may also rest on runs that weren't added for it."]}}